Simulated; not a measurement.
{"formula": "Mn4Co11Ge5", "space_group": "R-3m", "property": "magnetic ground state among collinear orders", "method": {"name": "r²SCAN", "program": "dft", "known_error": "On metals of V to Ni other than oxides and halides in our tests, it told rightly whether a magnet has a net moment or is an antiferromagnet in 82 of 96, made strong magnets' net moments 14% too large on average, and gave moments to 13 of 22 that have no magnetic order. Its competing phases and elements may have used one too. Put on one zero, their energies agreed within 0.13 meV per atom in nine of ten, but about one magnetic run in fifty ended in another state."}, "notes": ["The moments are spins alone, and a site's is that within a sphere whose radius is about 0.4 of its atom's shortest bond.", "A label such as Mn1 counts that element's sites, in the structure's order.", "The polarisation is averaged over about 0.1 eV.", "Moments that are too large can reverse the polarisation's sign, as they do in iron.", "r²SCAN puts the magnetic metals Cr, Fe and Co too low in energy beside many of their compounds, so one that has been made can seem unstable, most of all where that element is among its competing phases.", "In our tests r²SCAN made most magnetic metals' net moments too large, a few by over half. A weak moment can be several times too large, and even a large one may not be real."], "caution": "Some of these results are doubtful; see the notes after them.", "values": {"magnetic_order": "ferromagnetic", "kind_of_order_is_decided_in_this_method": true, "net_moment_μB_per_formula_unit": 25.99, "magnetisation_T": 1.31, "site_moments_μB": {"Mn1": 3.19, "Mn2": 3.29, "Co1": 2.13, "Co2": 1.26, "Co3": 1.05, "Co4": 1.13, "Co5": 1.48, "Co6": 1.09, "Ge1": -0.05, "Ge2": -0.04}, "spin_polarisation_at_fermi_level_percent": 26, "list_of_orders": [{"order": "parallel spins", "energy_meV_per_magnetic_atom": 0}, {"order": "spins opposed in none of the Co1–Co2 pairs at 2.40 Å, none of the Co1–Co5 pairs at 2.45 Å, none of the Co6–Mn2 pairs at 2.46 Å and 1/4 of the Co3–Mn1 pairs at 2.46 Å", "energy_meV_per_magnetic_atom": 30}, {"order": "spins opposed in all of the Co1–Co2 pairs at 2.40 Å, all of the Co1–Co5 pairs at 2.45 Å, none of the Co6–Mn2 pairs at 2.46 Å and none of the Co3–Mn1 pairs at 2.46 Å", "energy_meV_per_magnetic_atom": 54}]}, "structure": {"cell": {"a": 4.024, "c": 49.3}, "sites": [["Mn", "6c", 0, 0, 0.1999], ["Mn", "6c", 0, 0, 0.4], ["Co", "3a", 0, 0, 0], ["Co", "6c", 0, 0, 0.0487], ["Co", "6c", 0, 0, 0.1501], ["Co", "6c", 0, 0, 0.2499], ["Co", "6c", 0, 0, 0.3489], ["Co", "6c", 0, 0, 0.45], ["Ge", "3b", 0, 0, 0.5], ["Ge", "6c", 0, 0, 0.1001], ["Ge", "6c", 0, 0, 0.2989]], "relaxed_in": "r²SCAN", "starting_structure": "a calculated one from the Materials Project"}, "ground_state": {"method": "r²SCAN", "program": "dft", "energy_above_hull_meV_per_atom": 3}, "notes_on_the_results": {"notes": ["By their coarse meshes of k-points, the list's energies can be several meV off.", "This is the lowest state found from 49 collinear starts. The list's distances and energies, per Mn or Co atom, are from rougher runs with fewer k-points, on the structure relaxed from parallel spins. With the two compared states relaxed and with the full k-points, the best other state lies 27 meV per Mn or Co atom higher. The list leaves out further states, from +55 up."]}}